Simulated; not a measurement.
{"material": "In₀.₄₃₇₅Al₀.₅₆₂₅As₀.₈₁₂₅P₀.₁₈₇₅/Hg₀.₃₇₅Zn₀.₆₂₅S₀.₅Te₀.₅ on InAs₀.₀₆₂₅P₀.₉₃₇₅(110)", "family": "junctions between semiconductors of different families", "design": {"substrate": "InAs0.0625P0.9375", "face": "110", "first": "In0.4375Al0.5625As0.8125P0.1875", "second": "Hg0.375Zn0.625S0.5Te0.5"}, "junction": "In₀.₄₃₇₅Al₀.₅₆₂₅As₀.₈₁₂₅P₀.₁₈₇₅/Hg₀.₃₇₅Zn₀.₆₂₅S₀.₅Te₀.₅ on InAs₀.₀₆₂₅P₀.₉₃₇₅(110)", "substrate": "InAs0.0625P0.9375", "face": "110", "method": "VASP. Each layer is strained to the substrate's lattice and relaxed in r²SCAN+rVV10. Its band edges are HSE06's, plus the shift that spin–orbit coupling gives the valence edge in r²SCAN. A superlattice of the two, relaxed in r²SCAN, lines them up. An alloy's conduction edge is the centre of its lowest unfolded valley. Its valence edge comes from the centre of its cell's three top levels, split again by the standard three-band formula, with its parents' calculated splitting under this strain and the cell's own strength of spin–orbit coupling.", "check_against_measurements": {"summary": "Against 14 measured junctions between families, the barrier for holes missed by 0.38 eV on average and by up to 0.75. Ten have germanium or its tin alloy as one side, six of them from one laboratory, and all ten steps came out too large in size. Only two join a III–V to a II–VI, and both came out about 0.2 eV too small. The other two, with silicon and copper chloride, came out 0.6 eV too small, and silicon-rich layers were left out of these rules after that was seen. Ten were measured on (001), where the offset depends on the interface's make-up, and all were calculated on (110). Barriers for electrons missed by 0.34 on average, their changes were no better than predicting none, and the gaps weren't scored.", "properties": {"barrier for holes": {"bar": "missed, with values 0.38 eV off on average against a bar of 0.34, though its error in a change is 0.17 where predicting no change has 0.49", "least_change_taken_as_resolved": "0.65 eV"}}, "failed": {"barrier for electrons": "an error in a change of 0.34 eV, against a bar of 0.17 and 0.33 for predicting no change"}}, "limits": "The atoms are at rest and the interfaces abrupt. Each layer is taken as coherent and uniform, whether or not it could be grown so. This method's gaps are mostly too small, by up to about 0.3 eV in cubic III–V compounds, 0.5 in cubic II–VI ones and 0.9 in ZnO, so it can close a narrow gap that is really open. Real interfaces between families mix and dope each other, which is left out. Against the centre of the top levels in cells of 256 atoms, in r²SCAN without spin–orbit coupling, an alloy's valence edge was mostly within 0.04 eV, but up to 0.12 too low in alloys of very unlike anions, whose highest, partly localised level lay up to 0.18 above it. The small cell also mixes the valleys, so the conduction edge can lie 0.3 eV above the cell's lowest level, and is then uncertain by about 0.1.", "definition": "A barrier is the step in energy that a carrier meets in passing from the first layer into the second, as the mean of the superlattice's two interfaces. For electrons it is the second layer's conduction edge less the first's, and for holes the first layer's valence edge less the second's.", "barriers_eV": {"HSE06": {"electrons": -0.333, "holes": 0.018}, "HSE06 with spin–orbit coupling": {"electrons": -0.333, "holes": -0.078}}, "alignment_as_calculated": "of type I, with both carriers in the second layer, though its smaller barrier is near enough to zero for the method's error to change the type", "first_layer": {"material": "In0.4375Al0.5625As0.8125P0.1875", "cell": "one special quasirandom structure of 32 atoms", "unstrained_a_by_Vegards_law_A": 5.812, "mean_strain_in_plane_percent": 1.48, "strain_along_growth_axis_percent": -1.12, "mean_tensile_stress_in_plane_GPa": 2.3, "mean_bond_lengths_A": {"Al–As": 2.481, "Al–P": 2.419, "In–As": 2.631, "In–P": 2.575}, "band_gap_eV": {"HSE06": 1.577, "HSE06 with spin–orbit coupling": 1.525}, "HSE06_valleys_above_conduction_edge_eV": {"Γ": [0.0], "X": [0.45, 0.46, 0.36], "L": [0.45, 0.45, 0.64, 0.66], "Δ": [0.53, 0.53, 0.46]}, "splitting_of_top_two_valence_bands_from_its_parents_under_this_strain_eV": 0.128, "small_cells_own_highest_level_above_the_valence_edge_eV": 0.053, "structure_before_relaxing": {"cell_A": [[8.341, 0.0, 0.0], [0.0, 11.796, 0.0], [0.0, 0.0, 8.147]], "symbols": ["In", "As", "In", "As", "Al", "As", "In", "As", "Al", "As", "Al", "As", "Al", "As", "In", "As", "In", "P", "Al", "P", "In", "As", "Al", "As", "In", "P", "Al", "As", "Al", "As", "Al", "As"], "positions_A": [[0.0, 0.0, 1.018], [0.0, 1.474, 3.055], [2.085, 2.949, 3.055], [2.085, 4.424, 1.018], [0.0, 0.0, 5.092], [0.0, 1.474, 7.129], [2.085, 2.949, 7.129], [2.085, 4.424, 5.092], [0.0, 5.898, 1.018], [0.0, 7.372, 3.055], [2.085, 8.847, 3.055], [2.085, 10.322, 1.018], [0.0, 5.898, 5.092], [0.0, 7.372, 7.129], [2.085, 8.847, 7.129], [2.085, 10.322, 5.092], [4.171, 0.0, 1.018], [4.171, 1.474, 3.055], [6.256, 2.949, 3.055], [6.256, 4.424, 1.018], [4.171, 0.0, 5.092], [4.171, 1.474, 7.129], [6.256, 2.949, 7.129], [6.256, 4.424, 5.092], [4.171, 5.898, 1.018], [4.171, 7.372, 3.055], [6.256, 8.847, 3.055], [6.256, 10.322, 1.018], [4.171, 5.898, 5.092], [4.171, 7.372, 7.129], [6.256, 8.847, 7.129], [6.256, 10.322, 5.092]]}, "structure_after_relaxing": {"cell_A": [[8.341, 0.0, 0.0], [0.0, 11.796, 0.0], [0.0, 0.0, 8.128]], "symbols": ["In", "As", "In", "As", "Al", "As", "In", "As", "Al", "As", "Al", "As", "Al", "As", "In", "As", "In", "P", "Al", "P", "In", "As", "Al", "As", "In", "P", "Al", "As", "Al", "As", "Al", "As"], "positions_A": [[-0.045, -0.056, 1.039], [-0.12, 1.501, 3.146], [2.097, 2.949, 3.08], [1.988, 4.55, 1.03], [-0.052, -0.032, 5.055], [-0.111, 1.473, 7.014], [2.056, 2.995, 7.073], [2.099, 4.662, 5.059], [-0.093, 5.86, 1.048], [-0.022, 7.355, 3.042], [2.103, 8.757, 3.082], [2.109, 10.241, 1.128], [-0.048, 5.904, 5.051], [-0.123, 7.256, 7.121], [2.052, 8.78, 7.086], [1.997, 10.358, 4.973], [4.228, -0.0, 1.066], [4.291, 1.609, 3.041], [6.243, 2.99, 3.03], [6.355, 4.355, 1.039], [4.234, 0.01, 5.033], [4.28, 1.596, 7.12], [6.285, 3.037, 7.124], [6.244, 4.46, 5.048], [4.256, 5.907, 1.071], [4.184, 7.452, 3.15], [6.234, 8.747, 3.083], [6.24, 10.104, 1.029], [4.219, 5.955, 5.018], [4.28, 7.369, 7.011], [6.278, 8.785, 7.082], [6.356, 10.219, 5.069]]}}, "second_layer": {"material": "Hg0.375Zn0.625S0.5Te0.5", "cell": "one special quasirandom structure of 32 atoms", "unstrained_a_by_Vegards_law_A": 5.914, "mean_strain_in_plane_percent": -0.27, "strain_along_growth_axis_percent": -0.23, "mean_tensile_stress_in_plane_GPa": -0.2, "mean_bond_lengths_A": {"Hg–S": 2.587, "Hg–Te": 2.773, "Zn–S": 2.362, "Zn–Te": 2.635}, "band_gap_eV": {"HSE06": 1.262, "HSE06 with spin–orbit coupling": 1.114}, "HSE06_valleys_above_conduction_edge_eV": {"Γ": [0.0], "L": [1.08, 1.12, 1.17, 1.24], "X": [1.84, 1.81, 1.64], "Δ": [1.9, 1.87, 1.66]}, "splitting_of_top_two_valence_bands_from_its_parents_under_this_strain_eV": 0.017, "small_cells_own_highest_level_above_the_valence_edge_eV": 0.198, "structure_before_relaxing": {"cell_A": [[8.341, 0.0, 0.0], [0.0, 11.796, 0.0], [0.0, 0.0, 8.377]], "symbols": ["Hg", "S", "Hg", "Te", "Zn", "S", "Hg", "Te", "Zn", "Te", "Zn", "Te", "Zn", "S", "Zn", "S", "Zn", "Te", "Zn", "Te", "Hg", "S", "Hg", "S", "Hg", "Te", "Zn", "S", "Zn", "Te", "Zn", "S"], "positions_A": [[0.0, 0.0, 1.047], [0.0, 1.474, 3.141], [2.085, 2.949, 3.141], [2.085, 4.424, 1.047], [0.0, 0.0, 5.236], [0.0, 1.474, 7.33], [2.085, 2.949, 7.33], [2.085, 4.424, 5.236], [0.0, 5.898, 1.047], [0.0, 7.372, 3.141], [2.085, 8.847, 3.141], [2.085, 10.322, 1.047], [0.0, 5.898, 5.236], [0.0, 7.372, 7.33], [2.085, 8.847, 7.33], [2.085, 10.322, 5.236], [4.171, 0.0, 1.047], [4.171, 1.474, 3.141], [6.256, 2.949, 3.141], [6.256, 4.424, 1.047], [4.171, 0.0, 5.236], [4.171, 1.474, 7.33], [6.256, 2.949, 7.33], [6.256, 4.424, 5.236], [4.171, 5.898, 1.047], [4.171, 7.372, 3.141], [6.256, 8.847, 3.141], [6.256, 10.322, 1.047], [4.171, 5.898, 5.236], [4.171, 7.372, 7.33], [6.256, 8.847, 7.33], [6.256, 10.322, 5.236]]}, "structure_after_relaxing": {"cell_A": [[8.341, 0.0, 0.0], [0.0, 11.796, 0.0], [0.0, 0.0, 8.344]], "symbols": ["Hg", "S", "Hg", "Te", "Zn", "S", "Hg", "Te", "Zn", "Te", "Zn", "Te", "Zn", "S", "Zn", "S", "Zn", "Te", "Zn", "Te", "Hg", "S", "Hg", "S", "Hg", "Te", "Zn", "S", "Zn", "Te", "Zn", "S"], "positions_A": [[-0.065, 0.112, 1.119], [-0.198, 1.361, 3.377], [1.902, 2.827, 3.216], [1.873, 4.408, 0.942], [-0.081, -0.104, 5.239], [-0.065, 1.244, 7.129], [2.14, 2.54, 7.214], [2.104, 4.608, 5.314], [-0.04, 6.169, 0.802], [-0.054, 7.442, 3.117], [2.004, 8.999, 3.342], [2.159, 10.262, 1.014], [-0.164, 5.999, 5.352], [-0.085, 7.495, 7.22], [1.869, 8.851, 7.104], [1.859, 10.315, 5.259], [4.388, -0.129, 0.872], [4.321, 1.425, 3.022], [6.45, 2.979, 3.392], [6.383, 4.411, 1.159], [4.172, -0.285, 5.189], [4.277, 1.191, 7.319], [6.255, 2.846, 7.247], [6.342, 4.491, 5.196], [4.096, 6.001, 1.086], [4.209, 7.619, 3.311], [6.31, 9.148, 3.097], [6.24, 10.258, 0.982], [4.436, 5.839, 5.207], [4.206, 7.576, 7.153], [6.407, 9.008, 7.28], [6.439, 10.238, 5.231]]}}, "superlattice_before_relaxing": {"cell_A": [[8.341, 0.0, 0.0], [0.0, 11.796, 0.0], [0.0, 0.0, 32.944]], "symbols": ["In", "As", "In", "As", "Al", "As", "In", "As", "Al", "As", "Al", "As", "Al", "As", "In", "As", "In", "P", "Al", "P", "In", "As", "Al", "As", "In", "P", "Al", "As", "Al", "As", "Al", "As", "In", "As", "In", "As", "Al", "As", "In", "As", "Al", "As", "Al", "As", "Al", "As", "In", "As", "In", "P", "Al", "P", "In", "As", "Al", "As", "In", "P", "Al", "As", "Al", "As", "Al", "As", "Hg", "S", "Hg", "Te", "Zn", "S", "Hg", "Te", "Zn", "Te", "Zn", "Te", "Zn", "S", "Zn", "S", "Zn", "Te", "Zn", "Te", "Hg", "S", "Hg", "S", "Hg", "Te", "Zn", "S", "Zn", "Te", "Zn", "S", "Hg", "S", "Hg", "Te", "Zn", "S", "Hg", "Te", "Zn", "Te", "Zn", "Te", "Zn", "S", "Zn", "S", "Zn", "Te", "Zn", "Te", "Hg", "S", "Hg", "S", "Hg", "Te", "Zn", "S", "Zn", "Te", "Zn", "S"], "positions_A": [[8.296, 11.74, 1.039], [8.221, 1.501, 3.146], [2.097, 2.949, 3.08], [1.988, 4.55, 1.03], [8.289, 11.764, 5.055], [8.23, 1.473, 7.014], [2.056, 2.995, 7.073], [2.099, 4.662, 5.059], [8.248, 5.86, 1.048], [8.319, 7.355, 3.042], [2.103, 8.757, 3.082], [2.109, 10.241, 1.128], [8.293, 5.904, 5.051], [8.218, 7.256, 7.121], [2.052, 8.78, 7.086], [1.997, 10.358, 4.973], [4.228, 11.796, 1.066], [4.291, 1.609, 3.041], [6.243, 2.99, 3.03], [6.355, 4.355, 1.039], [4.234, 0.01, 5.033], [4.28, 1.596, 7.12], [6.285, 3.037, 7.124], [6.244, 4.46, 5.048], [4.256, 5.907, 1.071], [4.184, 7.452, 3.15], [6.234, 8.747, 3.083], [6.24, 10.104, 1.029], [4.219, 5.955, 5.018], [4.28, 7.369, 7.011], [6.278, 8.785, 7.082], [6.356, 10.219, 5.069], [8.296, 11.74, 9.166], [8.221, 1.501, 11.274], [2.097, 2.949, 11.207], [1.988, 4.55, 9.157], [8.289, 11.764, 13.183], [8.23, 1.473, 15.142], [2.056, 2.995, 15.201], [2.099, 4.662, 13.187], [8.248, 5.86, 9.175], [8.319, 7.355, 11.17], [2.103, 8.757, 11.21], [2.109, 10.241, 9.256], [8.293, 5.904, 13.179], [8.218, 7.256, 15.249], [2.052, 8.78, 15.214], [1.997, 10.358, 13.1], [4.228, 11.796, 9.194], [4.291, 1.609, 11.169], [6.243, 2.99, 11.158], [6.355, 4.355, 9.167], [4.234, 0.01, 13.161], [4.28, 1.596, 15.248], [6.285, 3.037, 15.252], [6.244, 4.46, 13.176], [4.256, 5.907, 9.199], [4.184, 7.452, 11.278], [6.234, 8.747, 11.211], [6.24, 10.104, 9.157], [4.219, 5.955, 13.146], [4.28, 7.369, 15.139], [6.278, 8.785, 15.21], [6.356, 10.219, 13.197], [8.276, 0.112, 17.375], [8.143, 1.361, 19.632], [1.902, 2.827, 19.472], [1.873, 4.408, 17.197], [8.26, 11.692, 21.495], [8.276, 1.244, 23.385], [2.14, 2.54, 23.469], [2.104, 4.608, 21.57], [8.301, 6.169, 17.058], [8.287, 7.442, 19.372], [2.004, 8.999, 19.597], [2.159, 10.262, 17.269], [8.177, 5.999, 21.608], [8.256, 7.495, 23.476], [1.869, 8.851, 23.36], [1.859, 10.315, 21.515], [4.388, 11.667, 17.128], [4.321, 1.425, 19.277], [6.45, 2.979, 19.647], [6.383, 4.411, 17.414], [4.172, 11.511, 21.445], [4.277, 1.191, 23.574], [6.255, 2.846, 23.502], [6.342, 4.491, 21.452], [4.096, 6.001, 17.342], [4.209, 7.619, 19.566], [6.31, 9.148, 19.352], [6.24, 10.258, 17.237], [4.436, 5.839, 21.462], [4.206, 7.576, 23.408], [6.407, 9.008, 23.536], [6.439, 10.238, 21.487], [8.276, 0.112, 25.719], [8.143, 1.361, 27.976], [1.902, 2.827, 27.816], [1.873, 4.408, 25.541], [8.26, 11.692, 29.839], [8.276, 1.244, 31.729], [2.14, 2.54, 31.813], [2.104, 4.608, 29.914], [8.301, 6.169, 25.402], [8.287, 7.442, 27.716], [2.004, 8.999, 27.941], [2.159, 10.262, 25.614], [8.177, 5.999, 29.952], [8.256, 7.495, 31.82], [1.869, 8.851, 31.704], [1.859, 10.315, 29.859], [4.388, 11.667, 25.472], [4.321, 1.425, 27.621], [6.45, 2.979, 27.991], [6.383, 4.411, 25.758], [4.172, 11.511, 29.789], [4.277, 1.191, 31.918], [6.255, 2.846, 31.846], [6.342, 4.491, 29.796], [4.096, 6.001, 25.686], [4.209, 7.619, 27.91], [6.31, 9.148, 27.696], [6.24, 10.258, 25.581], [4.436, 5.839, 29.806], [4.206, 7.576, 31.752], [6.407, 9.008, 31.88], [6.439, 10.238, 29.831]]}, "superlattice_after_relaxing": {"cell_A": [[8.341, 0.0, 0.0], [0.0, 11.796, 0.0], [0.0, 0.0, 32.944]], "symbols": ["In", "As", "In", "As", "Al", "As", "In", "As", "Al", "As", "Al", "As", "Al", "As", "In", "As", "In", "P", "Al", "P", "In", "As", "Al", "As", "In", "P", "Al", "As", "Al", "As", "Al", "As", "In", "As", "In", "As", "Al", "As", "In", "As", "Al", "As", "Al", "As", "Al", "As", "In", "As", "In", "P", "Al", "P", "In", "As", "Al", "As", "In", "P", "Al", "As", "Al", "As", "Al", "As", "Hg", "S", "Hg", "Te", "Zn", "S", "Hg", "Te", "Zn", "Te", "Zn", "Te", "Zn", "S", "Zn", "S", "Zn", "Te", "Zn", "Te", "Hg", "S", "Hg", "S", "Hg", "Te", "Zn", "S", "Zn", "Te", "Zn", "S", "Hg", "S", "Hg", "Te", "Zn", "S", "Hg", "Te", "Zn", "Te", "Zn", "Te", "Zn", "S", "Zn", "S", "Zn", "Te", "Zn", "Te", "Hg", "S", "Hg", "S", "Hg", "Te", "Zn", "S", "Zn", "Te", "Zn", "S"], "positions_A": [[8.325, 11.711, 1.025], [8.224, 1.571, 3.063], [2.086, 3.032, 3.083], [1.946, 4.585, 1.012], [8.283, 11.845, 4.987], [8.223, 1.55, 6.951], [2.053, 3.058, 7.049], [2.103, 4.744, 5.055], [8.277, 5.999, 0.975], [8.329, 7.444, 2.993], [2.096, 8.853, 3.01], [2.092, 10.173, 0.948], [8.292, 5.976, 4.998], [8.215, 7.344, 7.06], [2.048, 8.874, 7.012], [1.997, 10.455, 4.896], [4.206, 11.743, 1.012], [4.281, 1.679, 2.918], [6.246, 3.064, 3.027], [6.364, 4.55, 1.155], [4.239, 0.105, 4.946], [4.282, 1.665, 7.057], [6.281, 3.112, 7.089], [6.238, 4.534, 5.034], [4.19, 5.932, 1.187], [4.174, 7.559, 3.167], [6.24, 8.835, 3.028], [6.264, 10.14, 0.956], [4.219, 6.042, 5.008], [4.281, 7.468, 6.979], [6.279, 8.88, 7.046], [6.354, 10.302, 5.022], [8.295, 11.829, 9.112], [8.218, 1.598, 11.216], [2.092, 3.06, 11.179], [1.982, 4.633, 9.114], [8.284, 11.796, 13.075], [8.223, 1.538, 14.981], [2.121, 2.928, 15.069], [2.101, 4.755, 13.188], [8.244, 5.941, 9.114], [8.315, 7.414, 11.118], [2.094, 8.824, 11.14], [2.101, 10.321, 9.193], [8.274, 6.003, 13.16], [8.176, 7.396, 15.198], [2.01, 8.845, 15.114], [1.997, 10.432, 13.013], [4.224, 11.874, 9.143], [4.279, 1.699, 11.116], [6.232, 3.077, 11.094], [6.352, 4.437, 9.111], [4.235, 0.071, 13.088], [4.304, 1.489, 15.269], [6.233, 2.972, 15.038], [6.219, 4.553, 13.106], [4.252, 5.985, 9.14], [4.176, 7.528, 11.202], [6.232, 8.809, 11.183], [6.244, 10.187, 9.133], [4.214, 6.066, 13.085], [4.292, 7.564, 15.006], [6.282, 8.958, 15.266], [6.35, 10.287, 13.167], [8.25, 0.304, 17.208], [8.14, 1.249, 19.658], [1.928, 2.641, 19.497], [1.984, 4.455, 17.362], [8.26, 11.604, 21.537], [8.284, 1.163, 23.424], [2.145, 2.481, 23.501], [2.099, 4.496, 21.561], [8.263, 6.029, 17.178], [8.287, 7.372, 19.449], [2.032, 8.904, 19.677], [2.161, 10.38, 17.476], [8.187, 5.91, 21.657], [8.258, 7.381, 23.548], [1.869, 8.735, 23.434], [1.858, 10.207, 21.598], [4.425, 11.727, 17.141], [4.363, 1.309, 19.403], [6.46, 2.879, 19.683], [6.359, 4.243, 17.367], [4.165, 11.392, 21.568], [4.28, 1.123, 23.648], [6.273, 2.778, 23.536], [6.351, 4.407, 21.467], [4.235, 6.108, 17.086], [4.212, 7.487, 19.522], [6.289, 9.039, 19.418], [6.223, 10.188, 17.247], [4.427, 5.735, 21.457], [4.207, 7.462, 23.419], [6.411, 8.895, 23.58], [6.441, 10.142, 21.54], [8.273, 0.002, 25.739], [8.142, 1.243, 28.015], [1.913, 2.675, 27.834], [1.882, 4.318, 25.595], [8.265, 11.642, 29.925], [8.288, 1.255, 31.804], [2.073, 2.794, 32.11], [2.09, 4.5, 29.883], [8.3, 6.063, 25.485], [8.282, 7.374, 27.788], [2.006, 8.923, 28.026], [2.162, 10.158, 25.679], [8.181, 5.863, 29.973], [8.279, 7.29, 31.938], [1.883, 8.822, 31.868], [1.853, 10.222, 29.957], [4.384, 11.567, 25.524], [4.334, 1.304, 27.677], [6.455, 2.866, 28.054], [6.377, 4.313, 25.819], [4.156, 11.459, 29.902], [4.227, 1.355, 31.883], [6.289, 2.998, 32.176], [6.348, 4.37, 29.857], [4.1, 5.925, 25.724], [4.212, 7.533, 27.967], [6.304, 9.075, 27.726], [6.235, 10.158, 25.607], [4.43, 5.687, 29.817], [4.199, 7.429, 31.777], [6.426, 8.863, 31.829], [6.437, 10.167, 29.858]]}, "run_times": ["r²SCAN+rVV10 relaxation of a strained layer in VASP, 2 runs (32 atoms): 1,825 to 3,853 s each on 16 vCPUs (AMD EPYC).", "r²SCAN and HSE06 levels of a strained layer in VASP, 2 runs (32 atoms): 1,273 to 2,579 s each on 16 vCPUs (AMD EPYC).", "r²SCAN levels of a strained layer, without and with spin–orbit coupling, in VASP, 2 runs (32 atoms): 622 to 855 s each on 16 vCPUs (AMD EPYC).", "r²SCAN relaxation of the superlattice in VASP (128 atoms): 3,796 s on 60 vCPUs (AMD EPYC)."]}